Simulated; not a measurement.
{"formula": "Ni2CoS3", "space_group": "P3m1", "property": "relaxed structure and formation energy", "method": {"name": "r²SCAN", "program": "dft", "known_error": "On magnetic metals in our tests, it missed measured formation enthalpies by 0.08 eV per atom and volumes by 2% on average. Its competing phases and elements may have used any of our builds. Put on one zero, their energies agreed within 0.13 meV per atom in nine of ten, but about one magnetic run in fifty ended in another state."}, "notes": ["A learned potential took the relaxation's first steps, and DFT finished it. No distortion of lower symmetry was looked for, except any that an order of spins or orbitals brings, so the crystal may be unstable against one.", "The hull is built from a list of measured and predicted phases of these elements, in the same method. Most of those were relaxed by a learned potential and then loosely by DFT, which in a few left the potential's cell as it was.", "In our tests the cohesive energies of 22 transition metals missed by 0.4 eV per atom on average, and a compound carries its elements' errors in proportion.", "The states at the Fermi level are averaged over about 0.1 eV.", "A label such as Ni1 counts that element's sites, in the structure's order.", "Our list of phases has no other structure of this formula, so none was compared.", "Without a U, r²SCAN can turn an insulating sulfide or selenide with moments into a metal, as r²SCAN did GaV₄S₈ in our tests, though most such metals had no gap in HSE06 either.", "r²SCAN can give a metal moments that are too large, or that the real one lacks, and can choose the wrong order."], "caution": "Some of these results are doubtful; see the notes after them.", "structure": {"cell": {"a": 3.66, "c": 8.49}, "sites": [["Ni", "1a", 0, 0, 0], ["Ni", "1b", "1/3", "2/3", 0.3279], ["Co", "1c", "2/3", "1/3", 0.682], ["S", "1a", 0, 0, 0.2578], ["S", "1b", "1/3", "2/3", 0.5869], ["S", "1c", "2/3", "1/3", 0.9395]], "relaxed_in": "r²SCAN", "before_relaxation": {"source": "a calculated one from the Alexandria database", "space_group": "P3m1", "cell": {"a": 3.559, "c": 8.634}, "sites": [["Ni", "1a", 0, 0, 0], ["Ni", "1b", "1/3", "2/3", 0.3404], ["Co", "1c", "2/3", "1/3", 0.6687], ["S", "1a", 0, 0, 0.2532], ["S", "1b", "1/3", "2/3", 0.5931], ["S", "1c", "2/3", "1/3", 0.917]]}}, "values": {"formation_energy_eV_per_atom": -0.434, "energy_above_hull_meV_per_atom": 61, "cohesive_energy_eV_per_atom": 4.25, "band_gap_eV": 0.0, "states_at_fermi_level_per_eV_per_atom": 0.47, "unenhanced_sommerfeld_coefficient_mJ_per_K2_per_mol_of_atoms": 1.11, "density_g_per_cm3": 4.59, "volume_Å3_per_atom": 16.42, "magnetic_order": "antiferromagnetic", "kind_of_order_is_decided_in_this_method": true, "net_moment_μB_per_formula_unit": 0.0, "dimensions_of_bonding": 3, "is_polar": true, "nearest_neighbours_Å": {"Ni–S": 2.17, "Co–S": 2.19}, "neighbours": {"Ni1": "4 S (3 at 2.17 and 1 at 2.19 Å) [NiS₄ tetrahedron, angles 104 to 115°]", "Ni2": "4 S at 2.20 Å [NiS₄ tetrahedron, angles 106 to 113°]", "Co": "4 S (1 at 2.19 and 3 at 2.26 Å) [CoS₄ tetrahedron]", "S1": "4 Ni (1 at 2.19 and 3 at 2.20 Å)", "S2": "1 Ni at 2.20 Å and 3 Co at 2.26 Å", "S3": "3 Ni at 2.17 Å and 1 Co at 2.19 Å"}, "shortest_distances_of_other_pairs_Å": {"Ni–Co": 3.43, "Ni–Ni": 3.49, "Co–Co": 3.66}, "lowest_mixture_of_other_formulas": [{"formula": "NiCo2S4", "space_group": "Fd-3m", "share_of_atoms": 0.583, "formation_energy_eV_per_atom": -0.539, "structure_is_from": "the Materials Project"}, {"formula": "Ni3S2", "space_group": "R32", "share_of_atoms": 0.417, "formation_energy_eV_per_atom": -0.432, "structure_is_from": "the Materials Project"}], "energy_above_that_mixture_meV_per_atom": 61}, "notes_on_the_results": {"notes": ["Through its 4 S, each Ni shares corners with 9 Ni (Ni–S–Ni 106 to 115°) and 3 Co. Through its 4 S, Co shares corners with 6 Ni and 6 Co (Co–S–Co 108°).", "The formation energy is relative to ferromagnetic fcc Ni, ferromagnetic fcc Co (lower in r²SCAN than its usual form) and orthorhombic S₈.", "Against the structure on which the magnetic orders were first compared, the lowest one's relaxation strains the crystal by up to 3.0% and shifts atoms by up to 0.07 Å."]}, "run_times": {"relaxation_and_ground_state": ["The learned potential PET-OMat, first guess at the structure, which DFT may not use (6 atoms): 9 s on 4 vCPUs (AMD EPYC).", "r²SCAN single point, 16 runs: from 7 s (6 atoms, 400 k-points, light settings) to 35 s (6 atoms, 1,152 k-points, spin-polarised) on 4 vCPUs (AMD EPYC), summing to 4.7 min.", "r²SCAN single point, 8 runs (12 atoms, spin-polarised): from 11 s (200 k-points, light settings) to 34 s (576 k-points) on 16 vCPUs, summing to 2.7 min.", "r²SCAN relaxation, 3 runs (spin-polarised): from 20 s (6 atoms, 540 k-points, 7 steps) to 40 s (12 atoms, 225 k-points, 8 steps) on 16 vCPUs (AMD EPYC), summing to 84 s.", "r²SCAN single point with band energies (12 atoms, 576 k-points, bands at 138 k-points, spin-polarised): 32 s on 16 vCPUs (AMD EPYC).", "Together these used 93 vCPU-minutes."]}}